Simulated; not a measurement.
{"formula": "Rb2PBr5", "space_group": "I4mm", "property": "band gap", "method": {"name": "HSE06, without phonons or spin–orbit coupling, but for the values that name the coupling", "program": "dft", "known_error": "In our tests on 150 semiconductors to which it gave 1 to 4 eV, HSE06 missed the measured gap by 0.3 eV on average, and was up to about 1 eV too narrow in ionic ones."}, "notes": ["Coordinates of k are in the reciprocal axes of the conventional cell."], "structure": {"cell": {"a": 7.698, "c": 9.228}, "sites": [["Rb", "4b", 0, 0.5, 0], ["P", "2a", 0, 0, 0.2373], ["Br", "2a", 0, 0, 0.9942], ["Br", "8c", 0.2377, 0.2377, 0.25]], "relaxed_in": "r²SCAN+rVV10", "starting_structure": "a calculated one from the Alexandria database"}, "values": {"band_gap_eV": 3.06, "gap_type": "indirect", "valence_top_at": "zone-boundary point k = (0.5, 0.5, 0.5)", "conduction_bottom_at": "zone-boundary point k = (0.5, 0, 0.5)", "least_direct_gap_eV": 3.36, "least_direct_gap_at": "zone-boundary point k = (0.5, 0, 0.5)", "band_gap_with_spin_orbit_eV": 3.03}, "ground_state": {"method": "r²SCAN+rVV10", "program": "dft", "energy_above_hull_meV_per_atom": 27, "band_gap_eV": 2.47, "magnetic_order": "none"}, "notes_on_the_results": {"notes": ["The gap with spin–orbit coupling is HSE06's, less the 0.03 eV that the coupling takes from the gap in r²SCAN on this structure."]}, "run_times": {"this_property": ["HSE06 single point with band energies (8 atoms, 45 k-points, bands at 3 k-points): 20 s on 16 vCPUs (Intel Xeon).", "r²SCAN single point, 2 runs (8 atoms): 17 s (144 k-points) and 19 s (45 k-points) on 4 vCPUs (Intel Xeon).", "r²SCAN single point with band energies, 2 runs (8 atoms, 45 k-points): 13 s (bands at 28 k-points) and 17 s (bands at 38 k-points) on 4 vCPUs (Intel Xeon).", "r²SCAN+SOC single point with band energies (8 atoms, 45 k-points, with a search for the band edges over many further k-points): 17 s on 16 vCPUs (Intel Xeon).", "Together these used 14 vCPU-minutes.", "Of these, the runs added for a study of the band edges with spin–orbit coupling (methods run: r²SCAN, r²SCAN+SOC) used 8.9 vCPU-minutes.", "A calculation may also rest on runs that weren't added for it."]}}